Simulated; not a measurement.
{"formula": "Cs2AgPbF6", "space_group": "Fm-3m", "property": "Bader charges", "method": {"name": "r²SCAN, with Bader's analysis of the density", "program": "our DFT code", "known_error": "In our tests on over 100 crystals, our DFT code's and VASP's mean charges of an element differed by 0.01 e in the median, and by about 0.3 e at most, in perchlorates, where our DFT code's match a calculation with all the electrons."}, "notes": ["A Bader charge is not an oxidation state: in a salt it's usually smaller, and in an alloy it also counts how the atoms share the space.", "Our own script averages the atoms' charges, and gives any maximum of the density on a bond between two like atoms of a non-metal or metalloid to those atoms.", "Electrons between the atoms, as in an electride, count as an atom's unless the density has a maximum there.", "The values leave out spin–orbit coupling."], "caution": "The crystal's structure or ground state is in some doubt; see the notes after the results.", "structure": {"cell": {"a": 9.216}, "sites": [["Cs", "8c", 0.25, 0.25, 0.25], ["Ag", "4a", 0, 0, 0], ["Pb", "4b", 0.5, 0.5, 0.5], ["F", "24e", 0.2495, 0, 0]], "relaxed_in": "r²SCAN", "starting_structure": "a calculated one from the Open Quantum Materials Database"}, "values": {"mean_charges_e": {"Cs": 0.92, "Ag": 1.01, "Pb": 1.76, "F": -0.77}, "mean_basin_volumes_Å3": {"Cs": 34.0, "Ag": 16.5, "Pb": 18.0, "F": 15.5}}, "ground_state": {"method": "r²SCAN", "program": "our DFT code", "energy_above_hull_meV_per_atom": 6, "magnetic_order": "none"}, "notes_on_the_results": {"notes": ["The remaining notes are on the crystal's structure and ground state.", "The crystal's relaxation began in space group Immm with 10 atoms in the primitive cell, and ended within 0.03 Å of the higher symmetry of space group Fm-3m.", "In our runs, under 1% of the halogen-rich crystals that began from a measured structure were metals without moments. So the real crystal may distort, split its valences or take moments, and have a gap, though HSE06 seldom opened one in such a metal's own structure."]}, "run_times": {"this_property": ["Our DFT code, r²SCAN single point with Bader charges (10 atoms, 480 k-points): 15 s on 16 vCPUs (AMD EPYC)."]}}